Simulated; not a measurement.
{"formula": "SrCuScTeSe2", "space_group": "Cmcm", "property": "electric field gradients and quadrupole couplings", "method": {"name": "r²SCAN+rVV10", "program": "dft", "known_error": "In our tests on 74 crystals, 83 quadrupole couplings of various elements lay typically 10% from the measured ones, and within 25% four times in five, though small ones can be far off."}, "notes": ["The gradients are for atoms at rest. Vzz is the tensor's principal value of largest size. A coupling is the size of eQVzz/h, for the isotope's tabulated quadrupole moment Q (Stone, IAEA, INDC(NDS)-0833, 2021).", "Spin–orbit coupling is left out, which can move the gradients at and beside Te. In our tests it moved some heavy elements' by next to nothing, and Bi's in Bi₂Se₃ by over half.", "The remaining notes are on the crystal's structure and ground state.", "r²SCAN+rVV10 puts Cu's and Ag's filled d levels too high, so such a compound's gap is typically 0.6 to 1.1 eV too narrow, and can close.", "With spin–orbit coupling a gap in r²SCAN+rVV10 is usually too narrow, so it needn't be nearer the real one than the gap without."], "caution": "Some of these results are doubtful; see the notes after them.", "structure": {"cell": {"a": 4.031, "b": 13.808, "c": 10.634}, "sites": [["Sr", "4c", 0, 0.2247, 0.25], ["Cu", "4c", 0, 0.5288, 0.25], ["Sc", "4a", 0, 0, 0], ["Te", "4c", 0, 0.9123, 0.25], ["Se", "8f", 0, 0.3724, 0.5618]], "relaxed_in": "r²SCAN+rVV10", "starting_structure": "a calculated one from the Open Quantum Materials Database"}, "values": {"sites": {"Sr": {"Vzz_1e21_V_per_m2": -2.46, "asymmetry": 0.76, "isotope": "87Sr", "quadrupole_coupling_size_MHz": 18.1, "highest_NQR_line_MHz": 2.87}, "Cu": {"Vzz_1e21_V_per_m2": 1.67, "asymmetry": 0.32, "Vzz_axis": "along a", "isotope": "63Cu", "quadrupole_coupling_size_MHz": 8.87, "highest_NQR_line_MHz": 4.51}, "Sc": {"Vzz_1e21_V_per_m2": 0.94, "asymmetry": 0.06, "isotope": "45Sc", "quadrupole_coupling_size_MHz": 4.98, "highest_NQR_line_MHz": 1.07}, "Te": {"Vzz_1e21_V_per_m2": 5.63, "asymmetry": 0.89}, "Se": {"Vzz_1e21_V_per_m2": 7.07, "asymmetry": 0.57}}}, "ground_state": {"method": "r²SCAN+rVV10", "program": "dft", "energy_above_hull_meV_per_atom": 51, "magnetic_order": "none"}, "notes_on_the_results": {"notes": ["By Löwdin's projections, Cu's d orbitals hold 9.79 electrons, and dxy + dx²−y² − (dxz + dyz)/2 − dz² is −0.01, with z along the axis of Vzz. These counts move charge from anions to cations, so they compare only between sites with like neighbours, and to about 0.03 electron. A positive imbalance makes Vzz more positive, but uneven p orbitals, which aren't counted, often outweigh it.", "Where the asymmetry is near 1, Vzz's sign and axis say little."]}, "run_times": {"this_property": ["r²SCAN+rVV10 single point with electric field gradients (12 atoms, 144 k-points): 32 s on 4 vCPUs (AMD EPYC).", "r²SCAN+rVV10 single point (12 atoms, 144 k-points): 42 s on 4 vCPUs (AMD EPYC).", "Together these used 4.9 vCPU-minutes."]}}